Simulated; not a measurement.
{"formula": "Ba2Mg12Al7", "space_group": "P-3", "property": "Bader charges", "method": {"name": "r²SCAN, with Bader's analysis of the density", "program": "our DFT code", "known_error": "In our tests on over 100 crystals, our DFT code's and VASP's mean charges of an element differed by 0.01 e in the median, and by about 0.3 e at most, in perchlorates, where our DFT code's match a calculation with all the electrons."}, "notes": ["Sites are numbered by element in the order of the structure's list, and are given only where an element's atoms differ by 0.05 e or more.", "A Bader charge is not an oxidation state: in a salt it's usually smaller, and in an alloy it also counts how the atoms share the space.", "Our own script averages the atoms' charges, and gives any maximum of the density on a bond between two like atoms of a non-metal or metalloid to those atoms.", "Electrons between the atoms, as in an electride, count as an atom's unless the density has a maximum there."], "structure": {"cell": {"a": 11.456, "c": 4.58}, "sites": [["Ba", "2d", "1/3", "2/3", 0.2464], ["Mg", "6g", 0.0481, 0.4289, 0.7487], ["Mg", "6g", 0.1193, 0.2645, 0.2535], ["Al", "1a", 0, 0, 0], ["Al", "6g", 0.1168, 0.7089, 0.7493]], "relaxed_in": "r²SCAN", "starting_structure": "a calculated one from the Alexandria database"}, "values": {"mean_charges_e": {"Ba": 1.14, "Mg": 1.34, "Al": -2.63}, "charges_of_unlike_sites_e": {"Al1": -1.88, "Al2": -2.76}, "mean_basin_volumes_Å3": {"Ba": 29.7, "Mg": 9.4, "Al": 49.7}}, "ground_state": {"method": "r²SCAN", "program": "our DFT code", "energy_above_hull_meV_per_atom": 99, "magnetic_order": "none"}, "run_times": {"this_property": ["Our DFT code, r²SCAN single point with Bader charges (21 atoms, 192 k-points): 13 s on 16 vCPUs (AMD EPYC)."]}}